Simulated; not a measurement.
{"formula": "KLi2LaSb2", "space_group": "P-3m1", "property": "band gap", "method": {"name": "HSE06, without phonons or spin–orbit coupling, but for the values that name the coupling", "program": "dft", "known_error": "In our tests on 150 semiconductors to which it gave 1 to 4 eV, HSE06 missed the measured gap by 0.3 eV on average, and was up to about 1 eV too narrow in ionic ones."}, "notes": ["HSE06's band edges were sought on its k-mesh, at points where the ground state's bands lie at or near their edges, and where its own levels pointed to a narrower gap. So a place that symmetry doesn't fix is usually taken from those bands, and is only rough.", "The change that spin–orbit coupling makes to the gap is from HSE06 made self-consistent with it.", "In our tests on 16 gaps under 4 eV, HSE06 with the coupling was 0.2 eV narrower than measured on average, and it can be 1 eV narrower in an ionic crystal.", "Coordinates of k are in the reciprocal axes of the conventional cell."], "structure": {"cell": {"a": 4.75, "c": 8.808}, "sites": [["K", "1a", 0, 0, 0], ["Li", "2d", "1/3", "2/3", 0.2519], ["La", "1b", 0, 0, 0.5], ["Sb", "2d", "1/3", "2/3", 0.7145]], "relaxed_in": "r²SCAN+rVV10", "starting_structure": "a calculated one from the Alexandria database"}, "values": {"band_gap_eV": 1.09, "gap_type": "indirect", "valence_top_at": "Γ", "conduction_bottom_at": "L", "least_direct_gap_eV": 1.69, "least_direct_gap_at": "near k = (0, 0.26, 0.18)", "band_gap_with_spin_orbit_eV": 0.87, "least_direct_gap_with_spin_orbit_eV": 1.53}, "ground_state": {"method": "r²SCAN+rVV10", "program": "dft", "energy_above_hull_meV_per_atom": 0, "band_gap_eV": 0.98, "band_gap_with_spin_orbit_eV": 0.79, "magnetic_order": "none"}, "run_times": {"this_property": ["HSE06 single point with band energies, 2 runs (6 atoms): 14 s (36 k-points, bands at 2 k-points) and 22 s (108 k-points, bands at 4 k-points) on 16 vCPUs (Intel Xeon).", "HSE06+SOC single point with band energies (6 atoms, 36 k-points, bands at 2 k-points): 62 s on 16 vCPUs (Intel Xeon).", "Together these used 26 vCPU-minutes."]}}